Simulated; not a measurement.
{"what": "the Nb 3d, O 1s and Al 2p XPS lines at a defect", "defect": "Nb in place of Hf", "place": "2.2 Å from the electrode's outer plane at interface 1", "stack": "monoclinic HfO₂(001) between Ti₃AlC(001) electrodes", "series": ["XPS lines: Impurities in place of the oxide's cation at interface 1, in a stack of monoclinic HfO₂(001) between Ti₃AlC(001) electrodes, by the element", "XPS lines: Nb in place of the oxide's cation at the interface, for monoclinic HfO₂ between electrodes, by the electrode"], "model": "The clean cell has 276 atoms and an area of 132 Å², with sides of 11.5 and 11.6 Å. It repeats the electrode and the oxide with no vacuum, so it's a shorted capacitor with two interfaces, whose outer planes of metal are 18.8 Å apart. The electrode is 5 atomic planes of cubic antiperovskite Ti₃AlC(001), ending in its planes of Ti and Al, as a stand-in for TiAlC. It's strained by −1.7% and −3.0% in the plane, to fit the oxide, which has r²SCAN's lattice. The oxide has its exact formula, with no further oxygen for the electrode. From interface 1 to 2, its planes of 10 cations have 10, 20, 20, 20, 20, 20 and 10 O atoms before, between and after them. The learned potential PET-MAD annealed its faces from 2200 K, with springs that kept the electrode whole and the layers from mixing. r²SCAN took the lowest of 2 such stacks, tried 14 local disturbances on it (none of the last round lowered it by over 0.06 eV), and relaxed its atoms and period. It is one model, and a real interface has many structures.", "method": "XPS binding energies by ΔSCF in VASP 6.6.1, with plane waves to 420 eV and PAW potentials, in the meta-GGA r²SCAN, the meta-GGA LAK and the GGA PBEsol, each self-consistent. A binding energy is the total energy with one core electron taken from one atom, less the ground state's, with the atoms held. The valence electrons relax about the hole. The hole is spherical and has no spin, and the other core electrons are frozen, so there are no multiplets, spin–orbit splittings, satellites or widths. The structures were relaxed beforehand in our DFT code's r²SCAN. The runs have the one k-point (¼, ¼, 0), 0.2 eV of Gaussian smearing and no spin. The electron goes to the Fermi level, so the cell stays neutral. The hole's periodic images are removed by this study's own model of a Gaussian charge between grounded plates, with the oxide's calculated optical permittivity. The metal's electrons screen the hole, partly on its own atom, whose gain is counted in the bands within about 1 eV of the Fermi level. Holes are made only in the metal and within about 5.5 Å of it, since in so small a cell a further one and its images can pull the oxide's conduction band down to the Fermi level. The defect has the lowest form that a search found near its site, from starts that were built by rule or proposed by learned potentials. It's named as it was built, and its bonds show what it became. Only a few of the added and near atoms have a hole. Most near ones were picked for a bond to an added atom or for the largest change of their potential in our DFT code, so they aren't typical. The Fermi level sets its charge. Its own images are removed by that model too, with the static permittivity and a charge that is fitted to the far atoms' levels. The PAW files are Al_GW, C, Hf_sv_GW, Nb_sv, O and Ti_sv. Where mixing didn't settle, a run went on by direct minimisation, and any error from FEXCP is that first try's.", "known_errors": "Against measurements, this study's HSE06 values (r²SCAN's at metals) were off on average by 0.32 eV (28.4%) in 55 shifts of atoms at interfaces or defects (with the right sign in 50 of the 51 of 0.3 eV or more), 0.33 eV (12.1%) in 16 shifts between layers (with the right sign in 16 of the 16 of 0.3 eV or more) and 0.42 eV (42% of a typical shift of 1 eV) in 38 lines counted from another element's or from a metal's Fermi level. Our marks are 25% with nine right signs in ten for each of the first two groups, and 0.5 eV for the third. By those, the first misses. Without GeO₂'s values, whose miss led us to change Ge's PAW file, the first group was 0.29 eV (26.6%) off, and the first misses. 49 more measured values have no calculated one. A measured peak's assignment to a bonding is itself often inferred, and some were measured on another shell, as Ga's and Ge's 3d. Of the shifts in the first two groups, O's 12 were 0.50 eV (32.1%) off. As a test of the frozen core, HSE06's shifts between gas molecules were set against all-electron ΔSCF in PySCF: Nb 3d wasn't tested; O 1s was, on average over 15 shifts, 0.02 eV (1%) off; Al 2p was, on average over 2 shifts, 0.15 eV (12%) off. The oxide's binding energies include this model's interface dipole, and are probably too high: against 18 measurements, such stacks' barriers for electrons in our DFT code's HSE06 were 0.8 eV off on average (25%) with oxidised interfaces and 1.3 eV (42%) with stoichiometric ones, mostly too low. In r²SCAN, in two stacks on Ru, a 4 × 4 mesh of k-points lowered the metal's line by 0.12 to 0.13 eV, which can be most of a metal atom's shift, and six of the oxide's by up to 0.06 eV (6% of a shift of 1 eV). In four stacks, twice the area moved eight of the oxide's lines by −0.07 to +0.12 eV. It raised most those whose hole draws part of an electron into the oxide, as happens where the barrier is low. ", "notes": ["A hole within 3.5 Å of the metal can take much of an electron from it. Its value is then that of this well-screened state, which lies up to about 1 eV under the poorly screened one, may hold only part of the line's intensity, and doesn't count in a mean line. That is so in r²SCAN, LAK and PBEsol for Nb277 with the defect.", "With spin, our DFT code's r²SCAN gives some of the clean stack's atoms moments of up to 0.7 μB, which these runs lack."], "conventions": "A shift is positive where the binding energy is higher, and counts from a layer's mean line in the clean stack: O 1s from that of the monoclinic HfO₂(001) and Al 2p from that of the electrode. A mean line is that of the layer's regular inner atoms, with their mean initial state and the mean screening of up to three of them. In the oxide they are those 3 to 5.5 Å from the metal, which screens them more than it would a thick film, and so unevenly that this zero is uncertain by a few tenths of an eV. A shift's initial-state part is that of the core's Kohn–Sham level in the ground state, and its final-state part is the rest, which comes from how the hole is screened. Each binding energy is calculated as a difference from the same line in a gas, and put on an absolute scale by the measured O 1s at 539.9 eV in H₂O (as given in Huang, J. Chem. Theory Comput., 20, 7990, 2024) and Al 2p at 79.33 eV in Al(C₅H₇O₂)₃ (as given in Schaaf, Lawrence Berkeley Laboratory preprint LBL-4176, 1975, on an old scale that is probably about 0.2 eV low). A shift uses no measured value. Bader charges are our DFT code's, in r²SCAN, without the hole. Atoms keep their numbers in the clean stack. A depth counts from the plane that divides two layers, which an interface's own atoms can lie on either side of. Added atoms follow the last. A change is an atom's binding energy with the defect, less its own in the clean stack. Places in Å count from the defect's centre, with z across the layers.", "mean_lines_of_the_clean_stack": [{"line": "Al 2p", "layer": "electrode", "inner_atoms": 8, "of_which_a_hole_counts_in_the_mean": 1, "shift_eV": "the zero", "Al 2p binding energy from the Fermi level, eV": {"r²SCAN": 72.07, "LAK": 72.11, "PBEsol": 72.38}, "standard_deviation_of_their_initial_state_shifts_in_PBEsol_eV": 0.1}, {"line": "O 1s", "layer": "monoclinic HfO₂(001)", "inner_atoms": 40, "of_which_a_hole_counts_in_the_mean": 3, "shift_eV": "the zero", "O 1s binding energy from the Fermi level, eV": {"r²SCAN": 531.75, "LAK": 531.73, "PBEsol": 531.76}, "standard_deviation_of_their_initial_state_shifts_in_PBEsol_eV": 0.21, "part of the line that is screening by the other layers, in the continuum model, eV": -0.27}], "the_same_atoms_in_the_clean_stack": [{"atom": "O123", "place": "4.2 Å into the monoclinic HfO₂(001) from the electrode's outer plane at interface 1", "bonds_angstrom": {"Hf108": 2.085, "Hf138": 2.166, "Hf143": 2.179, "Hf114": 2.242}, "bader_charge": -1.37, "O 1s shift, eV": {"r²SCAN": 0.2, "LAK": 0.17, "PBEsol": 0.19}, "parts_of_PBEsol's_shift_eV": {"initial_state": 0.18, "final_state": 0.01}, "O 1s binding energy from the Fermi level, eV": {"r²SCAN": 531.94, "LAK": 531.9, "PBEsol": 531.95}, "its_gain_of_electrons_with_the_hole_in_r²SCAN": 0.0}, {"atom": "Al93", "place": "in the electrode's outer plane at interface 1", "bonds_angstrom": {"Ti95": 2.648, "Ti86": 2.701, "Ti92": 2.733, "Ti81": 2.766, "Ti67": 2.775, "Ti57": 2.803, "Ti75": 2.828, "Ti78": 2.84}, "bader_charge": -1.22, "Al 2p shift, eV": {"r²SCAN": -0.51, "LAK": -0.55, "PBEsol": -0.43}, "parts_of_PBEsol's_shift_eV": {"initial_state": -0.3, "final_state": -0.13}, "Al 2p binding energy from the Fermi level, eV": {"r²SCAN": 71.56, "LAK": 71.56, "PBEsol": 71.95}}], "with_the_defect": [{"place": "2.2 Å into the monoclinic HfO₂(001) from the electrode's outer plane at interface 1", "new_bonds_angstrom": {"Al93–Nb277": 2.65, "O99–Nb277": 1.97, "O104–Nb277": 1.91, "O120–Nb277": 2.0, "O134–Nb277": 2.7}, "atoms_with_a_hole": [{"atom": "Nb277", "which": "added", "place": "2.2 Å into the monoclinic HfO₂(001) from the electrode's outer plane at interface 1", "bonds_angstrom": {"O104": 1.915, "O99": 1.969, "O120": 1.997, "Al93": 2.649, "O134": 2.695}, "bader_charge": 1.23, "Nb 3d binding energy from the Fermi level, less that of gaseous NbF₅ from the vacuum, eV": {"r²SCAN": -13.01, "LAK": -13.07, "PBEsol": -12.52}, "its_gain_of_electrons_with_the_hole_in_r²SCAN": 0.76}, {"atom": "O123", "which": "3.4 Å from the defect's centre", "place": "4.3 Å into the monoclinic HfO₂(001) from the electrode's outer plane at interface 1", "bonds_angstrom": {"Hf108": 1.982, "Hf138": 2.086, "Hf143": 2.135}, "bond_angles_degrees": [106, 114, 140], "bader_charge": -1.32, "O 1s shift, eV": {"r²SCAN": -0.62, "LAK": -0.64, "PBEsol": -0.58}, "parts_of_PBEsol's_shift_eV": {"initial_state": -0.63, "final_state": 0.05}, "O 1s binding energy from the Fermi level, eV": {"r²SCAN": 531.13, "LAK": 531.09, "PBEsol": 531.18}, "its_gain_of_electrons_with_the_hole_in_r²SCAN": 0.0, "change_eV": {"r²SCAN": -0.81, "LAK": -0.81, "PBEsol": -0.77}, "parts_of_PBEsol's_change_eV": {"initial_state": -0.81, "final_state": 0.04}}, {"atom": "Al93", "which": "bonded to the added Nb", "place": "0.3 Å into the electrode from the electrode's outer plane at interface 1", "bonds_angstrom": {"Ti95": 2.628, "Ti92": 2.634, "Nb277": 2.649, "Ti86": 2.661, "Ti81": 2.695, "Ti67": 2.746, "Ti57": 2.785, "Ti78": 2.821, "Ti75": 2.838}, "bader_charge": -0.71, "Al 2p shift, eV": {"r²SCAN": -0.75, "LAK": -0.81, "PBEsol": -0.72}, "parts_of_PBEsol's_shift_eV": {"initial_state": -0.68, "final_state": -0.04}, "Al 2p binding energy from the Fermi level, eV": {"r²SCAN": 71.32, "LAK": 71.3, "PBEsol": 71.66}, "change_eV": {"r²SCAN": -0.24, "LAK": -0.26, "PBEsol": -0.29}, "parts_of_PBEsol's_change_eV": {"initial_state": -0.39, "final_state": 0.1}}], "near_atoms_angstrom": {"Nb277": [0.0, 0.0, 0.0], "O104": [-0.19, 1.89, -0.25], "O99": [1.94, -0.08, -0.32], "O120": [-1.42, -0.65, 1.24], "Al93": [-0.83, -0.58, -2.45], "O134": [0.15, 0.95, 2.52], "Ti86": [1.81, -0.68, -2.16], "Ti92": [-0.82, 2.03, -2.15], "O129": [0.81, -2.26, 2.08], "O123": [2.7, 0.04, 2.12], "Hf111": [-3.15, -1.3, 0.62], "Hf140": [-1.75, 0.51, 3.03], "O105": [-0.68, -3.59, -0.17], "O125": [-2.24, 2.4, 1.66], "Hf108": [3.55, 0.88, 0.53], "Hf110": [-0.99, 3.53, 0.5], "Ti95": [-0.65, -3.18, -2.09]}, "PBEsol's initial-state changes of the near atoms' lines, with no hole, eV": {"O104 1s": 0.58, "O99 1s": 0.18, "O120 1s": 0.17, "Al93 2p": -0.39, "O134 1s": -0.61, "Ti86 2p": -0.18, "Ti92 2p": -0.19, "O129 1s": -0.46, "O123 1s": -0.81, "Hf111 4f": -0.18, "Hf140 4f": -0.14, "O105 1s": -0.01, "O125 1s": -0.08, "Hf108 4f": -0.23, "Hf110 4f": 0.02, "Ti95 2p": 0.05}}], "agreement_of_the_functionals_on_the_changes": {"margin": 0.1, "all methods": {"on_each_atom's_sign": {"agree": 2, "disagree": 0}, "on_each_pair's_order": {"agree": 1, "disagree": 0}}, "LAK against r²SCAN": {"on_each_atom's_sign": {"agree": 2, "disagree": 0}, "on_each_pair's_order": {"agree": 1, "disagree": 0}, "mean_difference": -0.01, "mean_absolute_difference_as_percent_of_the_mean_size": 1.9, "mean_absolute_difference_in_changes_between_atoms_as_percent_of_their_mean_size": 3.5}, "PBEsol against r²SCAN": {"on_each_atom's_sign": {"agree": 2, "disagree": 0}, "on_each_pair's_order": {"agree": 1, "disagree": 0}, "mean_difference": -0.005, "mean_absolute_difference_as_percent_of_the_mean_size": 8.6, "mean_absolute_difference_in_changes_between_atoms_as_percent_of_their_mean_size": 15.8}}, "median minutes for one hole on 32 CPUs, with each functional starting from the last one's orbitals": {"PBEsol": 26.7, "r²SCAN": 14.8, "LAK": 16.9}, "run_times": ["single points of the ground state in VASP, in PBEsol, then r²SCAN, then LAK, 2 runs (276 atoms): 4,273 to 4,278 s each on 32 vCPUs (AMD EPYC, Intel Xeon).", "single points with a core hole in VASP, in PBEsol, then r²SCAN, then LAK, 9 runs (276 atoms): 2,769 to 5,839 s each on 32 vCPUs (AMD EPYC)."]}